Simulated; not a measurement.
{"property": "capture of carriers at a defect's level", "host": "β-Ga₂O₃", "formula": "Ga2O3", "space_group": "C2/m", "defect": "Ti on a site of Ga next to a vacancy of Ga", "symbol": "Ti_Ga–v_Ga", "level": "(+1/0)", "lies_on": "site 1 of Ga's 2 kinds (4 O at a mean 1.84 Å in the crystal) and site 1 of Ga's 2 kinds (4 O at a mean 1.84 Å in the crystal)", "series": ["Capture at the levels of Ti_Ga–v_Ga in β-Ga₂O₃", "Capture at the (+1/0) level of Ti_Ga in β-Ga₂O₃, alone and with a neighbouring defect", "Capture at the (+1/0) level of v_Ga in β-Ga₂O₃, alone and with a neighbouring defect"], "method": "Every value is calculated by DFT, and not measured, in our plane-wave PAW DFT code. Each is under its method's name: the screened hybrid HSE06; DD-r²SCAN, which is r²SCAN with a share of 1/ε∞ = 0.265 of unscreened exact exchange; the middle-range hybrid HISS; or plain r²SCAN, whose gap is too narrow. The cell has 170 sites, on r²SCAN's lattice, with one mean-value k-point and smooth cutoffs centred on 510 eV (HSE06 and HISS) and 540 eV (DD-r²SCAN and r²SCAN). Each charge's start came from a search of many sites, shapes and spins in r²SCAN and HSE06, on an earlier build. HSE06 relaxed those starts. To find two states that a downhill path joins, one charge's structure is then given the other charge and relaxed. Each method relaxed both states at those spins, and followed each along the line through the minima, with closed shells kept unpolarised. Lower electronic states were searched for at both minima's structures, and not at the other points. The points take a looser SCF tolerance than the default, which moved a test's energy by under 0.2 meV. Where the carrier leaves its orbital on the defect, the difference of the two curves is extended as a straight line. Levels have Kumagai and Oba's correction (Phys. Rev. B 89, 195205), and count from that method's own band edges. The ions beyond the cell are added, as a second vibration that a point charge displaces, to the relaxation energies, Huang–Rhys factors, light, barriers and cross-sections. Cross-sections follow Alkauskas, Yan and Van de Walle (Phys. Rev. B 90, 075202), on each method's anharmonic curves. All take HSE06's electron–phonon coupling with the bands within 26 meV of the edge, uncorrected for the cell's charge, and a point charge's Sommerfeld factor at HSE06's harmonic mean mass. That analysis is by our own code. There is no spin–orbit coupling, dispersion term, vibrational entropy or narrowing of the gap by vibrations.", "lab_check": {"result": "This kind missed most of the marks that were set before it was compared with measurements. Only its levels passed. The figures are HSE06's, mostly for Si, Ge and GaN, and no gate oxide or silicon nitride was checked.", "levels": "Passed in HSE06 and DD-r²SCAN, and missed in the other two. 55 of 57 were found, and missed by 0.13 eV on average (10% of the gap), and by up to 0.67. DD-r²SCAN's missed by 0.13, HISS's by 0.18 and r²SCAN's by 0.28. Differences within a host missed by 0.14 eV, which is 90% of their mean size, though those over 0.2 eV had the right sign in 93% of pairs. The only three in oxides (Ga₂O₃ and ZnO) were all about 0.4 eV too shallow (34 to 71% of their depth). HSE06's gaps of GaN and AlN are 8% too narrow, and the other hybrids' 5 to 16% too wide. Oxides' gaps may be further off.", "relaxation_energies": "Missed. 20 were too large by 0.17 eV on average (53% of the measured mean), as an offset and not a factor, and the other hybrids' were larger still. In GaN about 0.07 eV of that comes from how the measured ones are defined. Changes within a host were good to 28%, and those over 0.1 eV had the right sign in 96% of pairs. Ten phonon energies were 37% too low, largely as they leave out the ions beyond the cell.", "light": "Missed. All 16 energies were too low, by 0.45 eV on average (17%; DD-r²SCAN's missed by 12% and HISS's by 11%) and by up to 1.3 in ZnO, though changes over 0.2 eV within a host all had the right sign. Ten widths in GaN were within 11% on average, but their order was unreliable.", "cross_sections": "Missed badly. 30 of 44 got a value. The 16 that release under three times their relaxation energy were off by a median factor of 10, and by up to 10⁵. The other 14 were off by a median factor of about 6,000, and by up to 10¹⁰ or more, nearly all too low, as were all 7 at attractive centres.", "barriers": "Missed. The cross-sections' own had a value for only 11, which missed by 0.02 eV on average, or as much as their size. Of the 16 classical barriers on the curves, 8 were under 0.1 eV, and the rest were 0.12 to 2.3 eV. So a high barrier or a small cross-section here doesn't show that the real capture is slow."}, "known_error": "A random sample, of 69 levels of 25 defects, was repeated in HSE06 in a cell about twice as large, at one k-point. In gaps over 2 eV the levels moved by 0.3% of the gap on average, the relaxation energies by 1.5% of their mean and the barriers by 5% of theirs. In narrower gaps those were 1.3%, 7% and 27%, the last mostly in a few cases. Cross-sections typically moved under twofold, but at worst by over 10⁵ (in Ge). By the later, fuller set of those repeats, about one in nine distances between the minima, and one in seven Huang–Rhys factors, moved by 10% or more. Searching 26 crossings in all coordinates changed their barriers by about 20% of their mean, and lowered 5 by over 0.1 eV. In a small cell, VASP's HSE06 repeated 172 sums of the two relaxation energies to 0.3% of their mean in the wider gaps, and to 0.5% in the narrower. In one more it ended in another electronic state, and was 55% higher. A barrier that rests on an extended curve is rough. Searching 61 defects again, with three times the random moves, found a lower state at 7 of their 183 stable charges (4%).", "definitions": "Q is the mass-weighted distance along the straight line from the higher charge's minimum (x = 0) to the lower's (x = 1). A charge's relaxation energy is its energy at the other's structure above its own minimum. Its phonon energy is from the cell's curvature along Q about that minimum, and its Huang–Rhys factor counts the phonons in its relaxation. A barrier on the curves is the least classical energy at which the two states meet, with the carrier at its band's edge. Tunnelling or a crossing off the line can make a real activation energy far lower, and a repulsive centre's field adds to it. Marcus's is (released − λ)²/4λ, for the mean relaxation energy λ, where the two are within twofold. A capture is inverted if it releases more than the final charge's relaxation energy. Light's energies are vertical ones, between the level and that band's edge. They're given where they lie in the gap and both charges keep the carrier on the defect, and don't show that it glows. A width is at half height, for a Gaussian. It takes one vibration along the line for all those in the cell, and so is narrower than they would give wherever soft and stiff ones both take part. A cross-section is for direct capture by many phonons alone, into one final structure, and is the coefficient over √(3kT/m), with the density-of-states mass. It leaves out capture through excited or hydrogen-like states, other vibrations, Auger capture and light, so a real one can be far larger. The carrier is taken to be in its band, though many oxides trap holes by themselves. A host's atom between the sites, with an empty site beside it, has sometimes just swung aside by about 1 Å, with its bonds whole. A small v is a vacancy.", "notes_with_values_in_HSE06_unless_they_name_another_method": ["In this host HSE06 traps a hole with no defect, about 0.24 eV from its band's edge. So a defect binds one only by as much as its level is deeper than that.", "Some of these results are doubtful; see the notes after them."], "band_gap_eV": {"HSE06": 4.21, "DD-r²SCAN": 5.54, "HISS": 5.39, "r²SCAN": 3.02}, "level_above_valence_band_eV": {"HSE06": 0.65, "DD-r²SCAN": 1.35, "HISS": 1.15, "r²SCAN": -0.07}, "distance_between_the_minima_u½Å": {"HSE06": 2.67, "DD-r²SCAN": 2.74, "HISS": 2.81, "r²SCAN": 2.36}, "longest_move_of_an_atom_Å": {"HSE06": 0.22, "DD-r²SCAN": 0.23, "HISS": 0.21, "r²SCAN": 0.18}, "part_of_each_relaxation_energy_from_ions_beyond_the_cell_eV": 0.3, "states": [{"charge": 1, "net_spin_μB": 1, "structure_in_HSE06": "One Ti lies between the sites, with 6 O at 1.85 to 2.05 Å. A 4-fold site of Ga is empty, 1.81 Å from the Ti. A 4-fold site of Ga is empty, 1.81 Å from the Ti. The two empty sites are 3.61 Å apart.", "relaxation_is_a_rough_one_from_an_extended_curve_in": "HSE06 and r²SCAN", "relaxation_energy_eV": {"HSE06": 1.18, "DD-r²SCAN": 1.33, "HISS": 1.42, "r²SCAN": 0.92}, "phonon_energy_meV": {"HSE06": 36, "DD-r²SCAN": 36, "HISS": 36, "r²SCAN": 30}, "Huang_Rhys_factor": {"HSE06": 29.0, "DD-r²SCAN": 32.0, "HISS": 35.0, "r²SCAN": 24.0}}, {"charge": 0, "net_spin_μB": 2, "structure_in_HSE06": "One Ti lies between the sites, with 6 O at 1.96 to 1.97 Å. A 4-fold site of Ga is empty, 1.80 Å from the Ti. A 4-fold site of Ga is empty, 1.81 Å from the Ti. The two empty sites are 3.61 Å apart.", "relaxation_energy_eV": {"HSE06": 1.57, "DD-r²SCAN": 1.63, "HISS": 1.68, "r²SCAN": 1.11}, "phonon_energy_meV": {"HSE06": 38, "DD-r²SCAN": 39, "HISS": 40, "r²SCAN": 36}, "Huang_Rhys_factor": {"HSE06": 37.0, "DD-r²SCAN": 38.0, "HISS": 38.0, "r²SCAN": 26.0}}], "electron_capture": {"reaction": "Ti_Ga–v_Ga(+1) + e⁻ → Ti_Ga–v_Ga(0)", "centre": "attractive", "energy_released_eV": {"HSE06": 3.56, "DD-r²SCAN": 4.19, "HISS": 4.24, "r²SCAN": 3.1}, "barrier_rests_on_an_extended_curve_in": "HSE06, DD-r²SCAN, HISS and r²SCAN", "barrier_on_the_curves_eV": {"HSE06": "0.5 to 0.7, by whether the extension is straight or follows the carrier's eigenvalue, whose 0.5 is usually the nearer", "r²SCAN": "0.5 to 1.1, by whether the extension is straight or follows the carrier's eigenvalue, whose 0.5 is usually the nearer"}, "Marcus's_barrier_eV": {"HSE06": 0.87, "DD-r²SCAN": 1.24, "HISS": 1.17, "r²SCAN": 1.07}, "emitted_light_eV": {"HSE06": 1.99, "DD-r²SCAN": 2.56, "HISS": 2.56, "r²SCAN": 1.99}, "its_width_at_0_K_eV": {"HSE06": 0.65, "DD-r²SCAN": 0.65, "HISS": 0.65, "r²SCAN": 0.52}, "absorbed_light_that_frees_the_carrier_eV": {"DD-r²SCAN": 5.52}, "doubts_on_the_cross_section": "The coupling along the line is very weak, as it is where symmetry forbids it, so other vibrations, or a band just past the edge, may carry the capture. An attractive centre often captures much faster through its hydrogen-like states.", "direct_multiphonon_cross_section_at_300_K_cm²": {"DD-r²SCAN": "under 1e-24", "HISS": "under 1e-24"}, "in_HSE06": {"coupling_eV_per_u½Å": 0.0001, "coupling_taken_at": "Ti_Ga–v_Ga(+1)", "Sommerfeld_factor_at_300_K": 7.7}}, "hole_capture": {"reaction": "Ti_Ga–v_Ga(0) + h⁺ → Ti_Ga–v_Ga(+1)", "centre": "neutral", "energy_released_eV": {"HSE06": 0.65, "DD-r²SCAN": 1.35, "HISS": 1.15, "r²SCAN": -0.07}, "barrier_rests_on_an_extended_curve_in": "HSE06 and r²SCAN", "barrier_on_the_curves_eV": {"HSE06": 0.07, "DD-r²SCAN": 0.0, "HISS": 0.02}, "Marcus's_barrier_eV": {"HSE06": 0.1, "DD-r²SCAN": 0.0, "HISS": 0.03, "r²SCAN": 0.29}, "absorbed_light_that_frees_the_carrier_eV": {"HSE06": 2.22, "DD-r²SCAN": 2.98, "HISS": 2.83, "r²SCAN": 1.04}, "doubts_on_the_cross_section": "A value over 1.1e-14 cm² passes what s-wave scattering allows at 300 K, so it only shows that the capture is very fast.", "direct_multiphonon_cross_section_at_300_K_cm²": {"HSE06": 8.6e-16, "DD-r²SCAN": 1.5e-14, "HISS": 7e-15, "r²SCAN": 1.4e-19}, "its_range_among_the_hybrids_in_decades": 1.2, "in_HSE06": {"coupling_eV_per_u½Å": 0.02, "coupling_taken_at": "Ti_Ga–v_Ga(+1)", "Sommerfeld_factor_at_300_K": 1.0, "coefficient_at_300_K_cm³_per_s": 5.2e-09, "cross_section_cm²": {"150 K": 6.1e-16, "450 K": 1.1e-15}, "its_activation_energy_near_300_K_eV": 0.02}}, "agreement_between_methods": {"the_level_lies": {"in the gap's lower half": "HSE06, DD-r²SCAN and HISS", "outside the gap": "r²SCAN"}, "the_lower_barrier_on_the_curves_is": {"the hole's": "DD-r²SCAN and HISS"}, "the_electron's_capture_is": {"inverted": "HSE06, DD-r²SCAN, HISS and r²SCAN"}, "the_hole's_capture_is": {"not inverted": "HSE06, HISS and r²SCAN", "inverted": "DD-r²SCAN"}, "range_of_λ_among_the_hybrids_as_percent_of_its_mean": 12}, "atoms_in_HSE06": {"orbital_that_takes_the_carrier": "By Löwdin's projections at x = 0.5 and one k-point, which can make like atoms differ, it has 42% on O5 (mostly p) and 42% on O6 (mostly p), and 1% on the half of the atoms that is furthest from the defect.", "bonds_and_near_distances_that_change_most_Å_from_+1_to_0": ["O5–O6 2.28 → 2.67", "O2–O5 2.974 → 2.853", "O6–O1 2.974 → 2.854", "O4–O5 3.156 → 3.048", "O2–Ti1 1.855 → 1.956", "O1–Ti1 1.854 → 1.955", "O6–Ti1 2.048 → 1.956", "O5–Ti1 2.047 → 1.956", "Ga1–O5 2.028 → 1.945", "O6–Ga2 2.028 → 1.945"], "shortest_distances_between_a_vacancy's_neighbours_Å": ["O–O 2.83 → 2.90 (2.96 in the perfect crystal)", "O–O 2.83 → 2.90 (2.96 in the perfect crystal)", "O–O 2.90 → 2.90 (2.96 in the perfect crystal)", "O–O 2.90 → 2.90 (2.96 in the perfect crystal)", "O–O 2.97 → 2.85 (3.04 in the perfect crystal)", "O–O 2.97 → 2.85 (3.04 in the perfect crystal)"], "columns": "atom | place at x = 0, in Å from the defect's middle | move to x = 1, in Å | moments at x = 0 and 1, in μB | Bader charges likewise", "nearest_atoms": ["Ti1 | 0.00 0.13 0.00 | 0.00 -0.19 0.00 | 0.02 0.00 | 2.44 2.47", "O1 | 0.32 1.39 -1.32 | 0.01 -0.03 0.02 | 0.01 0.01 | -1.27 -1.31", "O2 | -0.32 1.39 1.32 | -0.01 -0.03 -0.02 | 0.01 0.01 | -1.27 -1.31", "O3 | -1.17 -0.06 -3.48 | -0.04 0.00 -0.03 | 0.88 0.88 | -0.72 -0.72", "O4 | 1.17 -0.07 3.48 | 0.04 0.00 0.03 | 0.88 0.88 | -0.72 -0.72", "O5 | -0.27 -1.57 1.11 | -0.06 0.08 0.19 | -0.47 0.01 | -1.03 -1.31", "O6 | 0.27 -1.57 -1.11 | 0.06 0.08 -0.19 | -0.47 0.01 | -1.03 -1.31", "O7 | 1.94 -0.04 0.22 | 0.01 -0.02 0.01 | 0.00 0.00 | -1.32 -1.33", "O8 | -1.94 -0.04 -0.22 | -0.01 -0.02 -0.01 | 0.00 0.00 | -1.32 -1.33", "Ga1 | -2.30 -1.58 1.07 | 0.03 0.00 0.05 | -0.01 0.00 | 2.04 2.03", "Ga2 | 2.30 -1.59 -1.07 | -0.03 0.01 -0.05 | -0.01 0.00 | 2.04 2.03"]}, "curves_in_HSE06": {"columns": "x | Q in u½Å | the cell's energy in eV above its own minimum, of Ti_Ga–v_Ga(+1) | of Ti_Ga–v_Ga(0). Brackets mark a point that the curve leaves out, as one charge's electrons are changing their state there or before it, and a dash one that wasn't obtained.", "points": ["-1.38 | -3.69 | (2.469) | (4.900)", "-1.05 | -2.80 | 1.425 | (3.598)", "-0.71 | -1.90 | 0.621 | (2.716)", "-0.37 | -0.99 | 0.158 | (2.120)", "0.00 | 0.00 | 0.000 | 1.269", "0.25 | 0.67 | 0.066 | 0.710", "0.50 | 1.34 | 0.249 | 0.311", "0.75 | 2.00 | 0.518 | 0.077", "1.00 | 2.67 | (0.736) | 0.000", "1.34 | 3.57 | (0.875) | 0.134", "1.72 | 4.58 | – | 0.591", "2.11 | 5.64 | – | 1.391", "2.53 | 6.77 | – | 2.593"]}, "host_crystal": {"primitive_cell_Å": ["0.0000 3.0398 0.0000", "-1.3888 0.0000 5.6410", "6.1283 -1.5199 0.0022"], "supercell_matrix": [[-2, -2, -1], [-4, 1, 0], [1, -1, -2]], "nearest_image_Å": 12.6, "means_over_directions_in_r²SCAN": {"optical_permittivity": 3.78, "static_permittivity": 11.0, "mean_longitudinal_optical_phonon_meV": 80}, "masses_of_one_band_and_valley_in_HSE06": {"electron": {"density_of_states": 0.27, "harmonic_mean": 0.27}, "hole": {"density_of_states": 3.7, "harmonic_mean": 3.6}}}, "notes_on_the_results": {"notes_with_values_in_HSE06_unless_they_name_another_method": ["In Ti_Ga–v_Ga(+1), Ti has left its site.", "In the search for starts Ti_Ga–v_Ga(+1) had another spin within 0.1 eV, so its spin is undecided.", "In r²SCAN the search's lowest Ti_Ga–v_Ga(+1) had a net spin of 3 μB, but that method's values here are at HSE06's spin.", "Ti_Ga–v_Ga(+1) has opposed moments, and may be a broken-symmetry stand-in for its true spin state.", "In Ti_Ga–v_Ga(0), Ti has left its site.", "In HSE06, DD-r²SCAN, HISS and r²SCAN Ti_Ga–v_Ga(0) changes its electronic state on the way to the conduction band, probably as its remaining hole hops to the carrier's atom. Its curve is extended from before that change.", "In r²SCAN the level lies outside the gap, so one of the two charges would give up its carrier to a band."]}, "run_times": ["HSE06 relaxation and search for lower electronic states in our DFT code, 3 runs (169 atoms): 31 to 46 s each on one H100.", "HSE06 in our DFT code: both charges' relaxations, the points of both curves, and the searches for lower electronic states (169 atoms): 350 s on one H100.", "HSE06 relaxation of the perfect supercell, and band edges in the primitive cell, in our DFT code (170 atoms): 19 s on one H200.", "HSE06 electron–phonon couplings with the band edges in our DFT code (169 atoms): 127 s on one H100.", "DD-r²SCAN in our DFT code: both charges' relaxations, the points of both curves, and the searches for lower electronic states (169 atoms): 459 s on one H100.", "DD-r²SCAN relaxation of the perfect supercell, and band edges in the primitive cell, in our DFT code (170 atoms): 17 s on one H200.", "HISS in our DFT code: both charges' relaxations, the points of both curves, and the searches for lower electronic states (169 atoms): 447 s on one H100.", "HISS relaxation of the perfect supercell, and band edges in the primitive cell, in our DFT code (170 atoms): 51 s on one H200.", "r²SCAN in our DFT code: both charges' relaxations, the points of both curves, and the searches for lower electronic states (169 atoms): 1,778 s on 32 vCPUs (AMD EPYC 9755).", "r²SCAN relaxation of the perfect supercell, and band edges in the primitive cell, in our DFT code (170 atoms): 20 s on 32 vCPUs (AMD EPYC)."]}